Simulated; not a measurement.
{"material": "monolayer Bi₂Se₃ on Pd(111)", "family": "contacts to monolayer semiconductors", "design": {"channel": "Bi2Se3", "contact": "Pd", "face": null}, "system": "monolayer Bi₂Se₃ on Pd(111)", "channel": "Bi₂Se₃", "contact": "Pd", "contact_structure": "fcc", "contact_face": "(111)", "method": "One unstrained sheet on a slab of the contact, relaxed in r²SCAN+rVV10 by our DFT code, with 0.1 eV of Gaussian smearing, from a structure that the learned potential PET-MAD had chosen and relaxed. The Fermi level and the electrostatic potential are from r²SCAN+rVV10 single points in our DFT code. The work of separation is from r²SCAN+rVV10 single points on the whole and its two parts, in our DFT code. The free sheet's HSE06 band edges, from our DFT code, with spin–orbit shifts from HSE06 runs with and without the coupling in our DFT code, are placed by the electrostatic potential at the sheet's innermost atoms. The values are the cells' weighted mean. The check against measurements used spin–orbit shifts from r²SCAN+rVV10 in VASP, and wasn't repeated with the shifts that are used here.", "check_against_measurements": {"summary": "Against published spectra of 18 monolayers on clean conductors (such as those of Bruix et al.), hole barriers were 0.20 eV off (root mean square, and 0.64 at worst), and the change from one channel to another 0.13 eV off, while three monolayer transistors' electron barriers (Xing et al. and Liu et al.) were 0.16 to 0.63 eV under the calculated ones. The change from one contact to another is much less sure: in those spectra it was 0.23 eV off, no better than predicting no change (0.20), and in devices, mostly of thicker flakes that were calculated as one sheet, it was 0.34 eV off against 0.42, a gain that rests on one laboratory's series, with only 5 of 14 large calculated changes measured at half their size or more. One more measured contact gave no result, as its relaxation didn't settle. A later comparison, with one spectrum each of MoSSe, WSSe, PtTe₂, phosphorene, arsenene and PbI₂ (such as that of Sakano et al.), was worse: their hole barriers were 0.38 eV off (0.73 for phosphorene), and a change of channel 0.41 eV, against 0.73 for predicting none. Beyond those, only the dichalcogenides of Mo and W, PtSe₂, InSe and GaSe were compared. The other properties, the metallic compounds and most of the other contacts weren't.", "properties": {"electron barrier": {"bar": "missed, with an error of 0.23 eV in a change of contact in spectra, against 0.20 for predicting no change, though it met the bar in devices and, over all the spectra, for a change of channel", "least_change_taken_as_resolved": "0.45 eV"}, "hole barrier": {"bar": "missed, with an error of 0.23 eV in a change of contact in spectra, against 0.20 for predicting no change, though it met the bar in devices and, over all the spectra, for a change of channel", "least_change_taken_as_resolved": "0.45 eV"}}, "failed": {"a barrier's change between two contacts, against spectra": "an error in a change of 0.23 eV, against a bar of 0.40 and 0.20 for predicting no change, though it beat that against devices"}}, "limits": "This is an ideal, clean and static contact to an undoped sheet, unlike a metal that is evaporated straight onto one. The free sheet's edges are moved rigidly, which leaves out the contact's screening of the gap and the mixing of their states. Barriers read from transistors can be far lower. Only pure Fe, Co and Ni have spin, and no charge density wave is looked for, though a contact's free top layer can relax into one. The sheet can shift one thin slab's work function by up to about 0.3 eV.", "caution": "Some of these results are doubtful; see the notes after them.", "definitions": "The electron barrier is the sheet's conduction edge less the Fermi level, and the hole barrier the Fermi level less its valence edge. The spacing is between the two facing planes of atoms. The work of separation parts the two without letting either relax.", "free_sheet": {"structure": "quintuple layer", "lattice_A": [4.129, 4.129], "ionisation_energy_eV": 6.283, "electron_affinity_eV": 5.511}, "values": {"electron_barrier_eV": -0.567, "hole_barrier_eV": 1.339, "work_function_of_slab_underside_eV": 5.328, "vacuum_level_change_on_adding_sheet_eV": -0.293, "rigid_work_of_separation_J_per_m2": 1.819, "spacing_between_outer_planes_A": 2.119}, "cells": [{"contact_thickness": "4 planes", "contact_strains": [0.001, 0.001], "area_A2": 59.07, "weight": 0.5, "values": {"electron_barrier_eV": -0.564, "hole_barrier_eV": 1.336, "work_function_of_slab_underside_eV": 5.335, "vacuum_level_change_on_adding_sheet_eV": -0.299, "rigid_work_of_separation_J_per_m2": 1.819, "spacing_between_outer_planes_A": 2.119}, "largest_force_eV_per_A": 0.006, "structure_from_learned_potential": {"cell_A": [[8.259, 0.0, 0.0], [-4.129, 7.152, 0.0], [0.0, 0.0, 30.1]], "symbols": ["Bi", "Bi", "Se", "Se", "Se", "Bi", "Bi", "Se", "Se", "Se", "Bi", "Bi", "Se", "Se", "Se", "Bi", "Bi", "Se", "Se", "Se", "Pd", "Pd", "Pd", "Pd", "Pd", "Pd", "Pd", "Pd", "Pd", "Pd", "Pd", "Pd", "Pd", "Pd", "Pd", "Pd", "Pd", "Pd", "Pd", "Pd", "Pd", "Pd", "Pd", "Pd", "Pd", "Pd", "Pd", "Pd", "Pd", "Pd", "Pd", "Pd", "Pd", "Pd", "Pd", "Pd"], "positions_A": [[2.743, 4.774, 21.303], [4.791, 5.952, 17.754], [2.749, 7.188, 19.471], [2.748, 4.774, 16.166], [4.798, 5.961, 23.015], [0.678, 8.349, 21.536], [2.742, 9.554, 16.496], [0.704, 10.723, 19.472], [0.39, 8.176, 15.793], [2.743, 9.543, 23.1], [6.871, 4.771, 21.535], [8.964, 5.953, 17.752], [6.876, 7.159, 19.576], [6.881, 5.132, 15.788], [8.948, 5.961, 23.015], [4.803, 8.349, 21.535], [6.874, 9.562, 17.748], [4.79, 10.721, 19.476], [5.101, 8.183, 15.795], [6.873, 9.555, 23.011], [5.533, -0.009, 13.787], [4.131, 2.416, 13.788], [2.751, 0.003, 13.9], [2.752, 4.771, 13.778], [1.373, 2.416, 13.789], [-0.029, -0.01, 13.786], [0.024, 4.754, 13.787], [6.882, 2.388, 13.831], [5.48, 4.752, 13.786], [2.753, 6.358, 11.524], [5.506, 1.589, 11.524], [0.0, 6.358, 11.524], [4.13, 3.974, 11.524], [2.753, 1.589, 11.524], [-2.753, 6.358, 11.524], [1.376, 3.974, 11.524], [0.0, 1.589, 11.524], [-1.376, 3.974, 11.524], [4.13, 5.563, 9.271], [6.882, 0.795, 9.271], [1.376, 5.563, 9.271], [5.506, 3.179, 9.271], [4.13, 0.795, 9.271], [-1.376, 5.563, 9.271], [2.753, 3.179, 9.271], [1.376, 0.795, 9.271], [0.0, 3.179, 9.271], [-2.753, 4.768, 7.0], [-4.13, 7.152, 7.0], [2.753, 4.768, 7.0], [-1.376, 2.384, 7.0], [5.506, 0.0, 7.0], [0.0, 4.768, 7.0], [4.13, 2.384, 7.0], [2.753, 0.0, 7.0], [1.376, 2.384, 7.0]]}, "structure_after_dft": {"cell_A": [[8.259, 0.0, 0.0], [-4.129, 7.152, 0.0], [0.0, 0.0, 30.1]], "symbols": ["Bi", "Bi", "Se", "Se", "Se", "Bi", "Bi", "Se", "Se", "Se", "Bi", "Bi", "Se", "Se", "Se", "Bi", "Bi", "Se", "Se", "Se", "Pd", "Pd", "Pd", "Pd", "Pd", "Pd", "Pd", "Pd", "Pd", "Pd", "Pd", "Pd", "Pd", "Pd", "Pd", "Pd", "Pd", "Pd", "Pd", "Pd", "Pd", "Pd", "Pd", "Pd", "Pd", "Pd", "Pd", "Pd", "Pd", "Pd", "Pd", "Pd", "Pd", "Pd", "Pd", "Pd"], "positions_A": [[2.748, 4.776, 21.311], [4.805, 5.96, 17.754], [2.749, 7.208, 19.473], [2.749, 4.775, 16.164], [4.786, 5.952, 23.011], [0.692, 8.356, 21.538], [2.746, 9.546, 16.454], [0.725, 10.712, 19.475], [0.364, 8.164, 15.82], [2.748, 9.544, 23.111], [6.878, 4.766, 21.537], [8.953, 5.961, 17.755], [6.878, 7.16, 19.625], [6.88, 5.148, 15.818], [8.97, 5.952, 23.011], [4.805, 8.356, 21.538], [6.878, 9.553, 17.751], [4.772, 10.712, 19.474], [5.13, 8.167, 15.823], [6.878, 9.575, 23.011], [5.53, -0.006, 13.779], [4.135, 2.411, 13.778], [2.752, 0.002, 13.862], [2.752, 4.77, 13.766], [1.37, 2.411, 13.779], [-0.026, -0.006, 13.779], [0.018, 4.752, 13.779], [6.882, 2.386, 13.785], [5.486, 4.752, 13.779], [2.753, 6.358, 11.515], [5.506, 1.589, 11.515], [0.0, 6.358, 11.515], [4.13, 3.974, 11.515], [2.753, 1.589, 11.515], [-2.753, 6.358, 11.515], [1.376, 3.974, 11.515], [0.0, 1.589, 11.515], [-1.376, 3.974, 11.515], [4.13, 5.563, 9.277], [6.882, 0.795, 9.277], [1.376, 5.563, 9.277], [5.506, 3.179, 9.277], [4.13, 0.795, 9.277], [-1.376, 5.563, 9.277], [2.753, 3.179, 9.277], [1.376, 0.795, 9.277], [0.0, 3.179, 9.277], [-2.753, 4.768, 7.016], [-4.13, 7.152, 7.016], [2.753, 4.768, 7.016], [-1.376, 2.384, 7.016], [5.506, 0.0, 7.016], [0.0, 4.768, 7.016], [4.13, 2.384, 7.016], [2.753, 0.0, 7.016], [1.376, 2.384, 7.016]]}}, {"contact_thickness": "5 planes", "contact_strains": [0.001, 0.001], "area_A2": 59.07, "weight": 0.5, "values": {"electron_barrier_eV": -0.57, "hole_barrier_eV": 1.342, "work_function_of_slab_underside_eV": 5.321, "vacuum_level_change_on_adding_sheet_eV": -0.287, "rigid_work_of_separation_J_per_m2": 1.818, "spacing_between_outer_planes_A": 2.12}, "largest_force_eV_per_A": 0.033, "structure_from_learned_potential": {"cell_A": [[8.259, 0.0, 0.0], [-4.129, 7.152, 0.0], [0.0, 0.0, 32.356]], "symbols": ["Bi", "Bi", "Se", "Se", "Se", "Bi", "Bi", "Se", "Se", "Se", "Bi", "Bi", "Se", "Se", "Se", "Bi", "Bi", "Se", "Se", "Se", "Pd", "Pd", "Pd", "Pd", "Pd", "Pd", "Pd", "Pd", "Pd", "Pd", "Pd", "Pd", "Pd", "Pd", "Pd", "Pd", "Pd", "Pd", "Pd", "Pd", "Pd", "Pd", "Pd", "Pd", "Pd", "Pd", "Pd", "Pd", "Pd", "Pd", "Pd", "Pd", "Pd", "Pd", "Pd", "Pd", "Pd", "Pd", "Pd", "Pd", "Pd", "Pd", "Pd", "Pd", "Pd"], "positions_A": [[4.124, 2.381, 23.558], [6.17, 3.57, 20.014], [4.128, 4.8, 21.734], [4.125, 2.396, 18.426], [6.179, 3.567, 25.27], [2.058, 5.958, 23.794], [4.118, 7.165, 18.75], [2.086, 8.334, 21.725], [1.764, 5.788, 18.049], [4.123, 7.152, 25.356], [8.251, 2.378, 23.789], [10.339, 3.57, 20.012], [8.255, 4.775, 21.834], [8.259, 2.744, 18.05], [10.328, 3.568, 25.268], [6.184, 5.958, 23.793], [8.252, 7.181, 20.001], [6.168, 8.331, 21.73], [6.478, 5.799, 18.053], [8.253, 7.163, 25.269], [5.508, 0.031, 16.047], [4.129, 2.386, 16.037], [2.75, 0.031, 16.048], [2.781, 4.758, 16.046], [1.401, 2.368, 16.047], [0.0, 0.002, 16.087], [-0.001, 4.769, 16.163], [6.857, 2.367, 16.047], [5.477, 4.757, 16.046], [2.753, 6.358, 13.78], [5.506, 1.589, 13.78], [0.0, 6.358, 13.78], [4.13, 3.974, 13.78], [2.753, 1.589, 13.78], [-2.753, 6.358, 13.78], [1.376, 3.974, 13.78], [0.0, 1.589, 13.78], [-1.376, 3.974, 13.78], [4.13, 5.563, 11.52], [6.882, 0.795, 11.52], [1.376, 5.563, 11.52], [5.506, 3.179, 11.52], [4.13, 0.795, 11.52], [-1.376, 5.563, 11.52], [2.753, 3.179, 11.52], [1.376, 0.795, 11.52], [0.0, 3.179, 11.52], [-2.753, 4.768, 9.271], [-4.13, 7.152, 9.271], [2.753, 4.768, 9.271], [-1.376, 2.384, 9.271], [5.506, 0.0, 9.271], [0.0, 4.768, 9.271], [4.13, 2.384, 9.271], [2.753, 0.0, 9.271], [1.376, 2.384, 9.271], [-1.376, 3.974, 7.0], [-2.753, 6.358, 7.0], [4.13, 3.974, 7.0], [0.0, 1.589, 7.0], [2.753, 6.358, 7.0], [1.376, 3.974, 7.0], [5.506, 1.589, 7.0], [0.0, 6.358, 7.0], [2.753, 1.589, 7.0]]}, "structure_after_dft": {"cell_A": [[8.259, 0.0, 0.0], [-4.129, 7.152, 0.0], [0.0, 0.0, 32.356]], "symbols": ["Bi", "Bi", "Se", "Se", "Se", "Bi", "Bi", "Se", "Se", "Se", "Bi", "Bi", "Se", "Se", "Se", "Bi", "Bi", "Se", "Se", "Se", "Pd", "Pd", "Pd", "Pd", "Pd", "Pd", "Pd", "Pd", "Pd", "Pd", "Pd", "Pd", "Pd", "Pd", "Pd", "Pd", "Pd", "Pd", "Pd", "Pd", "Pd", "Pd", "Pd", "Pd", "Pd", "Pd", "Pd", "Pd", "Pd", "Pd", "Pd", "Pd", "Pd", "Pd", "Pd", "Pd", "Pd", "Pd", "Pd", "Pd", "Pd", "Pd", "Pd", "Pd", "Pd"], "positions_A": [[4.126, 2.388, 23.568], [6.185, 3.575, 19.994], [4.127, 4.811, 21.727], [4.127, 2.389, 18.408], [6.172, 3.57, 25.26], [2.07, 5.969, 23.777], [4.124, 7.16, 18.731], [2.095, 8.33, 21.729], [1.746, 5.782, 18.07], [4.126, 7.157, 25.346], [8.255, 2.379, 23.777], [10.329, 3.575, 19.996], [8.256, 4.772, 21.863], [8.257, 2.758, 18.068], [10.339, 3.57, 25.259], [6.182, 5.969, 23.778], [8.256, 7.165, 19.992], [6.159, 8.33, 21.728], [6.503, 5.784, 18.074], [8.256, 7.179, 25.26], [5.515, 0.026, 16.026], [4.13, 2.386, 16.01], [2.744, 0.025, 16.027], [2.778, 4.766, 16.027], [1.393, 2.366, 16.026], [-0.0, 0.002, 16.044], [0.0, 4.77, 16.1], [6.867, 2.366, 16.025], [5.482, 4.766, 16.026], [2.753, 6.358, 13.765], [5.506, 1.589, 13.765], [0.0, 6.358, 13.765], [4.13, 3.974, 13.765], [2.753, 1.589, 13.765], [-2.753, 6.358, 13.765], [1.376, 3.974, 13.765], [0.0, 1.589, 13.765], [-1.376, 3.974, 13.765], [4.13, 5.563, 11.524], [6.882, 0.795, 11.524], [1.376, 5.563, 11.524], [5.506, 3.179, 11.524], [4.13, 0.795, 11.524], [-1.376, 5.563, 11.524], [2.753, 3.179, 11.524], [1.376, 0.795, 11.524], [0.0, 3.179, 11.524], [-2.753, 4.768, 9.288], [-4.13, 7.152, 9.288], [2.753, 4.768, 9.288], [-1.376, 2.384, 9.288], [5.506, 0.0, 9.288], [0.0, 4.768, 9.288], [4.13, 2.384, 9.288], [2.753, 0.0, 9.288], [1.376, 2.384, 9.288], [-1.376, 3.974, 7.036], [-2.753, 6.358, 7.036], [4.13, 3.974, 7.036], [0.0, 1.589, 7.036], [2.753, 6.358, 7.036], [1.376, 3.974, 7.036], [5.506, 1.589, 7.036], [0.0, 6.358, 7.036], [2.753, 1.589, 7.036]]}}], "notes_on_the_results": {"notes": ["in the slab's own method the sheet's conduction edge lies at −0.06 eV from the Fermi level, so with 0.1 eV of smearing electrons enter that band and hold the Fermi level there; the electron barrier uses HSE06's edge with its spin–orbit shift, which lies at −0.51 eV from that one", "a negative electron barrier means that there is none, and its size is overstated, by up to 0.51 eV, since in the slab's own method, which has no spin–orbit coupling, that band begins to fill so much later", "a bond in the sheet has changed by over 10%, so the barriers only say where the free sheet's edges would lie"]}, "run_times": ["starting structure from the learned potential PET-MAD, 2 runs (56 to 65 atoms): 52 to 56 s each on 16 vCPUs (AMD EPYC).", "r²SCAN+rVV10 relaxation in our DFT code, 2 runs (56 to 65 atoms): 283 to 304 s each on 16 vCPUs (AMD EPYC).", "r²SCAN+rVV10 single point in our DFT code, 2 runs (56 to 65 atoms): 189 to 247 s each on 16 vCPUs (AMD EPYC).", "r²SCAN+rVV10 single points on the whole and its two parts in our DFT code (56 atoms): 98 s on 16 vCPUs (AMD EPYC).", "r²SCAN+rVV10 single points on the whole and its two parts in our DFT code (65 atoms): 218 s on 16 vCPUs (AMD EPYC).", "HSE06 run on the free sheet of Bi₂Se₃ for its spin–orbit shifts, without the coupling, started from r²SCAN, in our DFT code (5 atoms): 58 s on 16 vCPUs (Intel Xeon).", "HSE06 run on the free sheet of Bi₂Se₃ for its spin–orbit shifts, with the coupling, started from r²SCAN, in our DFT code (5 atoms): 725 s on 16 vCPUs (Intel Xeon)."]}